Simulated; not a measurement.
{"formula": "CsReCl6", "space_group": "R-3", "property": "Bader charges", "method": {"name": "r²SCAN+rVV10, with Bader's analysis of the density", "program": "our DFT code", "known_error": "In our tests on over 100 crystals, our DFT code's and VASP's mean charges of an element differed by 0.01 e in the median, and by about 0.3 e at most, in perchlorates, where our DFT code's match a calculation with all the electrons."}, "notes": ["A Bader charge is not an oxidation state: in a salt it's usually smaller, and in an alloy it also counts how the atoms share the space.", "Our own script averages the atoms' charges, and gives any maximum of the density on a bond between two like atoms of a non-metal or metalloid to those atoms.", "Electrons between the atoms, as in an electride, count as an atom's unless the density has a maximum there.", "The values leave out spin–orbit coupling.", "The remaining notes are on the crystal's structure and ground state.", "Without a U, r²SCAN+rVV10 can turn an insulating oxide or halide with moments into a metal.", "The magnetic orders were compared without spin–orbit coupling, which is strong on Re, and can change which is lowest.", "r²SCAN+rVV10 can give a metal moments that are too large, or that the real one lacks, and can choose the wrong order."], "caution": "The crystal's structure or ground state is in some doubt; see the notes after the results.", "structure": {"cell": {"a": 9.246, "c": 8.751}, "sites": [["Cs", "3a", 0, 0, 0], ["Re", "3b", 0, 0, 0.5], ["Cl", "18f", 0.046, 0.2235, 0.6531]], "relaxed_in": "r²SCAN+rVV10", "starting_structure": "a calculated one, made by putting other elements into a structure from the Materials Project or the Crystallography Open Database and relaxing it with the learned potential PET-OMat"}, "values": {"mean_charges_e": {"Cs": 0.89, "Re": 1.99, "Cl": -0.48}, "mean_basin_volumes_Å3": {"Cs": 35.3, "Re": 12.4, "Cl": 28.0}}, "ground_state": {"method": "r²SCAN+rVV10", "program": "our DFT code", "energy_above_hull_meV_per_atom": 6, "magnetic_order": "ferromagnetic"}, "notes_on_the_results": {"notes": ["The remaining notes are on the crystal's structure and ground state.", "The Re ions lie on a symmetry axis and, by a rough count from the net moment, may have their d level partly filled. Uniform strains that split it led to no clearly lower state, but no run started from a Jahn–Teller distortion that alternates from ion to ion. So r²SCAN+rVV10 could have missed a gap that needs such a distortion, or an order of the orbitals or charges.", "Spin–orbit coupling takes the ground state's density of states at the Fermi level from 0.48 to 0.35 per eV per atom."]}, "run_times": {"this_property": ["Our DFT code, r²SCAN+rVV10 single point with Bader charges (8 atoms, 8×8×8 k-mesh, spin-polarised): 25 s on 16 vCPUs (Intel Xeon)."]}}